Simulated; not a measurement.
{"step": "SiH2Cl2* → SiH2Cl* + Cl*", "covered_by": "iPr-amd*, 2 in the cell, or 1.3 a nm²", "abbreviations": {"iPr-amd": "N,N'-diisopropylacetamidinate, C8H17N2"}, "face": "NiSi(111)", "about": "Part of a network of reactions for the thermal atomic layer deposition of NiSi on itself. The slab was cut from the crystal at rev-vdW-DF2's lattice (a = 5.156, b = 3.364, c = 5.600 Å), and is 8.2 Å thick, with its lowest 57% of atoms held and Ni and Si outermost. In rev-vdW-DF2 it had the lowest surface energy, by only 1 to 3%, of 39 endings of 9 low-index faces that aren't polar, each in its smallest cell, at chemical potentials midway between those of the film's equilibria with its two neighbouring solids. In rev-vdW-DF2's tests of this slab with Cl, CO and an adatom, a finer k-mesh than the energies' moved an energy of adsorption by up to 0.01 eV (0.8%), a wider cell (where the site was the same) by 0.009 eV (0.7%), and more held layers by 0.03 eV (2.3%), where the percentages are of those energies' mean size.", "method": "Plane-wave PAW DFT in our DFT code. rev-vdW-DF2 made the structures and vibrations, from starts that learned potentials proposed, and r²SCAN+rVV10, optB88-vdW and RPBE are single points on those structures. optB88-vdW is close kin to rev-vdW-DF2, so their agreement shows little. RPBE has no dispersion, so it binds large fragments too weakly, to the slab and to each other. A star marks what is adsorbed. Energies are electronic, with no zero-point energy unless they say so. PET-MAD ran with D3 dispersion. The slab is Ni56Si64, with its lowest 68 atoms held, in a cell of 1.54 nm² by 27.5 Å, with a dipole correction. Its k-mesh is 2×2 shifted for structures and 3×3 shifted for energies, which are extrapolated from a Gaussian smearing of 0.2 eV. Each energy had a search for lower electronic states. rev-vdW-DF2's also tested for a magnet, and the other methods have spin only where it found one. In a bond or a structure the slab's atoms are marked (s) and the layer's (l), and z is from the slab's highest atom under the layer alone. Atoms count as bonded within 1.22 times the sum of their covalent radii plus 0.1 Å, and hollows of different stacking aren't told apart. Wavenumbers are with the slab held still, so by the reduced mass the stretch of a bond to one of its atoms is too low, by up to about half where that atom is much the lighter. The layer is held still too, so the stretch of a heavy atom's bond to one of its light atoms can be several times too low. The layer's copies are spectators, and whatever the equation names is added to them. Every structure has that same count, which stay whole on the slab but are arranged anew, and its energy is taken against the layer alone, as its own search arranged it, which needn't be the lowest way. What is added can squeeze the spectators into the rest of a small cell, which can cost more than on a wide face at this coverage. Only a metal atom that is added, bare or in a complex, may bond to spectators, and not if one of its ligands is their like. Any other bond to one counts as another species, and so as another step. Whether such a layer would form, or last at a process's temperature, isn't tested here. Each reactant and product is at its lowest found, in a cell of its own with the whole layer. But SiH2Cl2* was sought by landing the free molecule, so a lower form may lie behind a barrier. A path may pass through such a form, and the values still count from the given one.", "the_layer_alone_in_rev-vdW-DF2": {"copies_by_their_bonds": {"N to 1 Ni; N to 1 Si": 2}}, "search": "The learned potential PET-MAD began 18 scans and 40 guesses with the bonds half made, tried tops in 96 further arrangements of the spectators, and refined the lowest. DFT tried 2 of its lowest paths, and a lower one may exist. Moves between sites, of the spectators too, are taken to be faster than the step.", "known_errors": ["Against 15 barriers of small molecules on Ru, Rh, Ir and NiAl, derived from measurements (three are those of functionals that match molecular beams, one of them RPBE), the mean absolute error was 0.41 eV (46% of the mean size) in rev-vdW-DF2, 0.50 (55%) in r²SCAN+rVV10, 0.35 (39%) in optB88-vdW and 0.16 (18%) in RPBE. On average rev-vdW-DF2 put the 7 from the gas 0.56 eV (77%) too low, the 5 splittings on the surface 0.29 eV (31%) too low and the 3 recombinations 0.28 eV (22%) too high. In rev-vdW-DF2, 29 differences between them of over 0.2 eV (0.87 on average) were 58% off, and 86% had the right sign. So rev-vdW-DF2 missed our pass mark (0.2 eV and 25%, with differences under 50% off and 85% right in sign). RPBE met it. Trends between faces are barely tested. No measured case had a halogen, a precursor or a large ligand, or was on Mo or a silicide.", "That check is of clean faces. Among spectators only two values were checked, water's binding among O on Ru and CO's barrier to burning among O on Rh (with 0.44 of a layer, against the measured 0.5), and the mean absolute error was 0.18 eV (20% of the mean size) in rev-vdW-DF2, 0.33 (37%) in r²SCAN+rVV10, 0.18 (21%) in optB88-vdW and 0.27 (30%) in RPBE. These are too few for a pass.", "A lower arrangement may exist. A fragment that is no step's reactant has seldom had such a start.", "Of 161 random states and tops on covered faces, a search twice as long from another seed found one lower by over 0.1 eV for 29 (18%), by 1.12 eV at most, and only a higher one for 25. It found one for 1 of the 2 that had none.", "In 14 random cases with no spin in the narrower cells, VASP's r²SCAN+rVV10 gave the saddles' heights over their two ends within 0.008 eV of this program's on average (1.0% of their mean size), and 0.04 eV at worst."], "outcome": "The top is a saddle that was converged on DFT's forces, with a negative curvature along its mode. DFT relaxations from its two sides gave the structures before and after it. Those could stop at 0.05 eV/Å, so either may be a shelf and no true minimum.", "top_above_the_reactants_eV": {"covered": {"rev-vdW-DF2": 0.53, "r²SCAN+rVV10": 0.53, "optB88-vdW": 0.6, "RPBE": 0.92, "range": "0.39 eV, 60% of their mean size (0.07 eV without RPBE)"}, "clean": {"rev-vdW-DF2": 0.32, "r²SCAN+rVV10": 0.27, "optB88-vdW": 0.41, "RPBE": 0.51}}, "top_above_the_free_molecule_eV": {"covered": {"rev-vdW-DF2": 0.01, "r²SCAN+rVV10": -0.02, "optB88-vdW": -0.08, "RPBE": 1.23, "range": "1.31 eV, 391% of their mean size (0.09 eV without RPBE)", "signs": "differ, but only by RPBE's"}, "clean": {"rev-vdW-DF2": -0.08, "r²SCAN+rVV10": -0.15, "optB88-vdW": -0.08, "RPBE": 0.72}}, "top_above_the_products_eV": {"covered": {"rev-vdW-DF2": 1.69, "r²SCAN+rVV10": 1.91, "optB88-vdW": 1.72, "RPBE": 1.72, "range": "0.22 eV, 12% of their mean size (0.22 eV without RPBE)"}, "clean": {"rev-vdW-DF2": 1.65, "r²SCAN+rVV10": 1.78, "optB88-vdW": 1.71, "RPBE": 1.72}}, "reaction_energy_eV": {"covered": {"rev-vdW-DF2": -1.16, "r²SCAN+rVV10": -1.38, "optB88-vdW": -1.13, "RPBE": -0.8, "range": "0.58 eV, 52% of their mean size (0.25 eV without RPBE)", "signs": "agree"}, "clean": {"rev-vdW-DF2": -1.33, "r²SCAN+rVV10": -1.51, "optB88-vdW": -1.31, "RPBE": -1.21}}, "rise_of_the_top_from_the_clean_face_eV": {"rev-vdW-DF2": 0.09, "r²SCAN+rVV10": 0.13, "optB88-vdW": 0.0, "RPBE": 0.51, "range": "0.51 eV, 279% of their mean size (0.13 eV without RPBE)", "signs": "too near zero to tell"}, "rates": {"about": "By transition-state theory, at kT/h over the highest in free energy of the top and the two sides, with no tunnelling, diffusion or count of equivalent paths. Where two fragments meet, a constant is per site, and is to be multiplied by both coverages. The adsorbate's atoms vibrate harmonically on a rigid slab, with imaginary modes and those under 50 cm⁻¹ raised to that, which understates the entropy of what is loosely bound. They leave out the layer's own vibrations and the entropy of its arrangements.", "°C": [200, 300, 400], "forward": {"rev-vdW-DF2_zero_point_change_to_the_top_eV": -0.05, "rev-vdW-DF2_prefactor_over_the_top_at_300_°C_per_s": "3.5e+11", "log10_rate_constant_per_s": {"rev-vdW-DF2": [6.3, 7.3, 7.9], "r²SCAN+rVV10": [6.4, 7.3, 8.0], "optB88-vdW": [5.7, 6.7, 7.5], "RPBE": [2.3, 3.9, 5.1], "range": [4.1, 3.4, 2.9], "range_without_RPBE": [0.7, 0.6, 0.5]}}, "backward": {"rev-vdW-DF2_zero_point_change_to_the_top_eV": -0.03, "rev-vdW-DF2_prefactor_over_the_top_at_300_°C_per_s": "2.5e+12", "log10_rate_constant_per_s": {"rev-vdW-DF2": [-5.3, -2.2, 0.0], "r²SCAN+rVV10": [-7.6, -4.1, -1.6], "optB88-vdW": [-5.6, -2.5, -0.2], "RPBE": [-5.6, -2.4, -0.2], "range": [2.3, 1.9, 1.6], "range_without_RPBE": [2.3, 1.9, 1.6]}}, "from_the_gas": {"about": "Of an ideal gas that is trapped at every collision, and then either leaves or takes this step, on 15 sites a nm². It assumes a free way to where the path begins, which may be a ready hole in the layer, so the real chance may be orders of magnitude lower.", "collisions_per_site_and_s_at_10_Pa": [8000.0, 7300.0, 6700.0], "log10_chance_per_collision_if_the_way_in_is_free": {"rev-vdW-DF2": [-4.4, -4.3, -4.1], "r²SCAN+rVV10": [-4.1, -4.0, -3.9], "optB88-vdW": [-3.5, -3.5, -3.5], "RPBE": [-17.4, -15.0, -13.2], "range": [13.9, 11.5, 9.7], "range_without_RPBE": [0.9, 0.8, 0.6]}}}, "in_rev-vdW-DF2": {"apart": {"SiH2Cl2*": "it lies clear of the slab", "Cl*": "Cl to 1 Si", "SiH2Cl*": "Si to 1 Si"}, "along_the_path": {"before": {"eV_against_the_top_on_the_structures_mesh": -0.53, "parting_Cl1–Si2_Å": 2.06, "bonded": "it lies clear of the slab"}, "top": {"eV_against_the_top_on_the_structures_mesh": 0.0, "parting_Cl1–Si2_Å": 2.26, "bonded": "Cl to 1 Si; Si to 1 Si"}, "after": {"eV_against_the_top_on_the_structures_mesh": -1.4, "parting_Cl1–Si2_Å": 3.69, "bonded": "Cl to 1 Si; Si to 1 Si"}}, "at_the_top": {"bonds_to_the_slab_Å": {"Cl1–Si(s)": [2.5], "Si2–Si(s)": [2.59]}, "own_bonds_Å": {"Cl1–Si2": 2.26, "Si2–H3": 1.5, "Si2–H4": 1.5, "Si2–Cl5": 2.23}, "bader_charge_e": -0.39, "bader_charges_e": {"Cl1": -0.68, "Si2": 2.27, "H3": -0.62, "H4": -0.62, "Cl5": -0.74}, "work_function_eV": {"the_layer_alone": 3.34, "with_it": 3.98}, "wavenumbers_cm-1": "90i 49 77 91 143 162 219 246 318 433 644 810 837 1993 2077", "to_the_nearest_spectators_Å": ["Cl1–H(l) 2.75", "Si2–C(l) 3.56"], "structure_Å": "Cl1 0.00 0.00 2.23; Si2 1.09 1.98 2.32; H3 2.54 2.06 2.70; H4 0.17 3.10 1.91; Cl5 0.47 2.09 4.46; Si(s) -0.62 -0.58 -0.12; Si(s) 1.83 1.64 -0.13; H(l) -2.43 1.29 2.20; C(l) 2.22 5.10 3.58"}}, "notes": ["Some of the clean face's values are from a cell of another width.", "On the clean face, the saddle's mode hardly changes the reacting Si–Cl distance, so it's mainly another motion, such as a turn, a slide or an approach to the slab.", "The two faces' tops are bound in unlike ways, so their difference includes a change of path.", "In RPBE the reactant lies above the free molecule at this structure, so barriers and rates from that state mean little there."], "run_times": ["a search for a fragment's layers with the learned potential PET-MAD (228 atoms): 4,192 s on 16 vCPUs (AMD EPYC).", "anneals by molecular dynamics, and relaxations with a learned potential, and not DFT (174 atoms): 88 s on one shared H100.", "relaxations with a learned potential, and not DFT (174 atoms): 2 s on one shared H100.", "rev-vdW-DF2 relaxation of a slab in our DFT code, 4 runs (174 atoms): 318 to 653 s each on 16 vCPUs (AMD EPYC).", "rev-vdW-DF2 single point on a slab in our DFT code, with a search for lower electronic states, 3 runs (174 to 179 atoms): 90 to 1,047 s each on 16 vCPUs (AMD EPYC).", "a search for a fragment's poses with the learned potential PET-MAD (125 atoms): 690 s on 16 vCPUs (AMD EPYC).", "a search for a step's saddles with the learned potential PET-MAD, 2 runs (125 to 179 atoms): 3,762 to 4,023 s each on 16 vCPUs (AMD EPYC, Intel Xeon).", "a search for a fragment's poses among spectators with the learned potential PET-MAD (179 atoms): 795 s on 16 vCPUs (AMD EPYC).", "rev-vdW-DF2 search for a saddle and its ends in our DFT code, with the learned potential PET-MAD choosing the steps (179 atoms): 1,338 s on 16 vCPUs (AMD EPYC).", "r²SCAN+rVV10 single point on a slab in our DFT code, with a search for lower electronic states, 2 runs (174 to 179 atoms): 541 to 636 s each on 16 vCPUs (AMD EPYC, Intel Xeon).", "optB88-vdW single point on a slab in our DFT code, with a search for lower electronic states, 2 runs (174 to 179 atoms): 154 to 178 s each on 16 vCPUs (AMD EPYC, Intel Xeon).", "RPBE single point on a slab in our DFT code, with a search for lower electronic states, 2 runs (174 to 179 atoms): 115 to 172 s each on 16 vCPUs (AMD EPYC, Intel Xeon).", "rev-vdW-DF2 force constants of an adsorbate by finite differences in our DFT code (179 atoms): 975 s on 16 vCPUs (AMD EPYC)."]}